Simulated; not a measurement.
{"step": "hfac* + H2O* → Hhfac* + OH*", "abbreviations": {"Hhfac": "hexafluoroacetylacetone (enol), C5H2O2F6", "hfac": "hexafluoroacetylacetonate, C5HO2F6"}, "face": "Ir(211)", "about": "Part of a network of reactions for the thermal atomic layer deposition of Ir on itself. The slab was cut from the crystal at rev-vdW-DF2's lattice (a = 3.859 Å), and is 8.5 Å thick, with its lowest 50% of atoms held. It has (111) terraces three atoms wide, between (100) steps. In rev-vdW-DF2's tests of this slab with Cl, CO and an adatom, a finer k-mesh than the energies' moved an energy of adsorption by up to 0.008 eV (0.4%), a wider cell (where the site was the same) by 0.009 eV (0.5%), and more held layers by 0.02 eV (1.2%), where the percentages are of those energies' mean size.", "method": "Plane-wave PAW DFT in our DFT code. rev-vdW-DF2 made the structures and vibrations, from starts that learned potentials proposed, and r²SCAN+rVV10, optB88-vdW and RPBE are single points on those structures. optB88-vdW is close kin to rev-vdW-DF2, so their agreement shows little, and RPBE has no dispersion, so it binds large fragments too weakly. A star marks what is adsorbed. Each fragment is alone in its cell on a clean face, where a film that grows is crowded and rough. Energies are electronic, with no zero-point energy unless they say so. The slab is Ir120, with its lowest 60 atoms held, in a cell of 1.82 nm² by 27.5 Å, with a dipole correction. Its k-mesh is 2×2 shifted for structures and 2×2 shifted for energies, which are extrapolated from a Gaussian smearing of 0.2 eV. Each energy had a search for lower electronic states. rev-vdW-DF2's also tested for a magnet, and the other methods have spin only where it found one. Wavenumbers are with the slab held still, so by the reduced mass the stretch of a bond to one of its atoms is too low, by up to about half where that atom is much the lighter. Reactants and products are each at their lowest found, and apart, from runs that aren't among those timed here. Atoms count as bonded within 1.22 times the sum of their covalent radii plus 0.1 Å, and hollows of different stacking aren't told apart.", "search": "The learned potential PET-MAD began 18 scans and 40 guesses with the bonds half made, and refined the lowest, which it also tried at 24 other places. Another learned potential climbed from 32 copies of the lowest tops. DFT tried 3 of the lowest paths, and a lower one may exist. Moves between sites and conformers are taken to be faster than the step. One calculator jumped between all these structures, which is the likely cause of any warning on its trajectory's energy.", "known_errors": ["Against 15 barriers of small molecules on Ru, Rh, Ir and NiAl, derived from measurements (three are those of functionals that match molecular beams, one of them RPBE), the mean absolute error was 0.41 eV (46% of the mean size) in rev-vdW-DF2, 0.50 (55%) in r²SCAN+rVV10, 0.35 (39%) in optB88-vdW and 0.16 (18%) in RPBE. On average rev-vdW-DF2 put the 7 from the gas 0.56 eV (77%) too low, the 5 splittings on the surface 0.29 eV (31%) too low and the 3 recombinations 0.28 eV (22%) too high. In rev-vdW-DF2, 29 differences between them of over 0.2 eV (0.87 on average) were 58% off, and 86% had the right sign. So rev-vdW-DF2 missed our pass mark (0.2 eV and 25%, with differences under 50% off and 85% right in sign). RPBE met it. Trends between faces are barely tested. No measured case had a halogen, a precursor or a large ligand, or was on Mo or a silicide.", "A random 162 steps were searched again on PET-MAD alone, about three times as hard and from another seed. In rev-vdW-DF2 its top was over 0.1 eV lower (about 14% of a typical barrier) in 24, and that much higher in 11. Only 10 of the lower ones were converged saddles that lead to the products, and those were at most 0.5 eV lower.", "As a test of the program alone, VASP made r²SCAN+rVV10 single points on the same structures for 1099 steps of smaller fragments without spin. Its barriers differed from our DFT code's by a mean 0.004 eV (0.6% of their mean size), and by at most 0.03."], "outcome": "The top is a saddle that was converged on DFT's forces, with a negative curvature along its mode. DFT relaxations from its two sides gave the structures before and after it. Those could stop at 0.05 eV/Å, so either may be a shelf and no true minimum.", "top_above_the_reactants_eV": {"rev-vdW-DF2": 0.21, "r²SCAN+rVV10": 0.2, "optB88-vdW": 0.21, "RPBE": 0.75, "range": "0.55 eV, 161% of their mean size (0.01 eV without RPBE)"}, "reaction_energy_eV": {"rev-vdW-DF2": -0.32, "r²SCAN+rVV10": -0.43, "optB88-vdW": -0.32, "RPBE": -0.11, "range": "0.32 eV, 108% of their mean size (0.11 eV without RPBE)", "signs": "agree"}, "rates": {"about": "By transition-state theory, at kT/h over the highest in free energy of the top and the two sides, with no tunnelling, diffusion or count of equivalent paths. Where two fragments meet, a constant is per site, and is to be multiplied by both coverages. The adsorbate's atoms vibrate harmonically on a rigid slab, with imaginary modes and those under 50 cm⁻¹ raised to that, which understates the entropy of what is loosely bound.", "°C": [200, 300, 400], "forward": {"rev-vdW-DF2_zero_point_change_to_the_top_eV": -0.1, "rev-vdW-DF2_prefactor_over_the_top_at_300_°C_per_s": "1.0e+11", "log10_rate_constant_per_s": {"rev-vdW-DF2": [9.9, 10.1, 10.2], "r²SCAN+rVV10": [10.1, 10.2, 10.3], "optB88-vdW": [10.0, 10.1, 10.2], "RPBE": [4.1, 5.3, 6.1], "range": [6.0, 4.9, 4.2], "range_without_RPBE": [0.2, 0.1, 0.1]}}, "backward": {"rev-vdW-DF2_zero_point_change_to_the_top_eV": -0.14, "rev-vdW-DF2_prefactor_over_the_top_at_300_°C_per_s": "3.9e+12", "log10_rate_constant_per_s": {"rev-vdW-DF2": [8.4, 9.2, 9.7], "r²SCAN+rVV10": [7.4, 8.3, 9.0], "optB88-vdW": [8.4, 9.2, 9.7], "RPBE": [4.9, 6.2, 7.2], "range": [3.5, 3.0, 2.5], "range_without_RPBE": [1.0, 0.9, 0.7]}}}, "in_rev-vdW-DF2": {"apart": {"hfac*": "O to 1 Ir (×2); C to 1 Ir (×2)", "H2O*": "O to 1 Ir", "OH*": "O to 2 Ir", "Hhfac*": "O to 1 Ir; C to 1 Ir (×3)"}, "along_the_path": {"before": {"eV_against_the_top_on_the_structures_mesh": -0.03, "parting_O15–H17_Å": 1.05, "forming_O6–H17_Å": 1.53, "bonded": "O to 1 Ir (×3); C to 1 Ir (×3)"}, "top": {"eV_against_the_top_on_the_structures_mesh": 0.0, "parting_O15–H17_Å": 1.2, "forming_O6–H17_Å": 1.25, "bonded": "O to 1 Ir (×3); C to 1 Ir (×3)"}, "after": {"eV_against_the_top_on_the_structures_mesh": -0.09, "parting_O15–H17_Å": 1.64, "forming_O6–H17_Å": 1.02, "bonded": "O to 1 Ir (×2); C to 1 Ir (×3)"}}, "at_the_top": {"bonds_to_the_slab_Å": {"O1–Ir(s)": [1.98], "C2–Ir(s)": [2.23], "C3–Ir(s)": [2.12], "C5–Ir(s)": [2.18], "O6–Ir(s)": [2.22], "O15–Ir(s)": [2.09]}, "own_bonds_Å": {"O1–C2": 1.35, "C2–C3": 1.44, "C3–C5": 1.52, "C5–O6": 1.43, "C5–C7": 1.54, "C7–F8": 1.36, "C7–F9": 1.37, "C7–F10": 1.34, "C2–C11": 1.53, "C11–F12": 1.35, "C11–F13": 1.35, "C11–F14": 1.36, "O6–H17": 1.25, "O15–H17": 1.2}, "bader_charge_e": -1.13, "bader_charges_e": {"O1": -0.94, "C2": 0.56, "C3": -0.09, "C5": 0.41, "O6": -0.99, "C7": 1.73, "F8": -0.65, "F9": -0.62, "F10": -0.63, "C11": 1.76, "F12": -0.63, "F13": -0.64, "F14": -0.61, "O15": -1.07}, "work_function_eV": {"clean": 5.53, "with_it": 5.62}, "d_band_centre_of_the_bonded_atoms_when_clean_eV": -2.06, "largest_move_of_a_slab_atom_Å": 0.14, "wavenumbers_cm-1": "742i 47 49 52 53 65 76 114 157 164 186 203 230 241 267 292 347 380 433 449 466 469 490 514 524 537 558 592 619 667 695 697 797 824 877 893 964 996 1040 1053 1075 1112 1128 1178 1200 1235 1253 1366 1584 3037 3640", "structure_Å": "O1 0.00 0.00 1.95; C2 -0.32 1.31 2.04; C3 -1.64 1.85 1.91; H4 -1.84 2.77 2.48; C5 -2.92 1.17 1.44; O6 -3.85 2.24 1.29; C7 -3.43 0.14 2.47; F8 -4.54 -0.54 2.07; F9 -3.77 0.78 3.63; F10 -2.49 -0.77 2.78; C11 0.69 2.06 2.91; F12 1.96 1.87 2.48; F13 0.46 3.39 2.95; F14 0.63 1.60 4.19; O15 -6.20 1.65 1.65; H16 -6.24 1.07 2.43; H17 -5.04 1.92 1.43; Ir(s) -0.16 -0.53 0.05; Ir(s) -0.70 2.22 0.05; Ir(s) -2.61 0.42 -0.58; Ir(s) -3.21 3.08 -0.66; Ir(s) -7.28 0.85 0.05"}}, "notes": ["Whatever has over nine atoms other than H is in a wider cell than the rest. Each energy is taken against its own cell's clean slab."], "run_times": ["a search for a fragment's poses with the learned potential PET-MAD (134 atoms): 1,487 s on 16 vCPUs (AMD EPYC).", "a search for a step's saddles with the learned potential PET-MAD (137 atoms): 2,410 s on 16 vCPUs (AMD EPYC).", "rev-vdW-DF2 search for a saddle and its ends in our DFT code, with the learned potential PET-MAD choosing the steps, 2 runs (137 atoms): 852 to 2,745 s each on 16 vCPUs (AMD EPYC).", "rev-vdW-DF2 relaxation of a slab in our DFT code (120 atoms): 117 s on 16 vCPUs (AMD EPYC).", "rev-vdW-DF2 single point on a slab in our DFT code, with a search for lower electronic states, 3 runs (120 to 137 atoms): 104 to 1,551 s each on 16 vCPUs (AMD EPYC, Intel Xeon).", "r²SCAN+rVV10 single point on a slab in our DFT code, with a search for lower electronic states, 2 runs (120 to 137 atoms): 311 to 476 s each on 16 vCPUs (AMD EPYC, Intel Xeon).", "optB88-vdW single point on a slab in our DFT code, with a search for lower electronic states, 2 runs (120 to 137 atoms): 92 to 120 s each on 16 vCPUs (AMD EPYC).", "RPBE single point on a slab in our DFT code, with a search for lower electronic states, 2 runs (120 to 137 atoms): 76 to 97 s each on 16 vCPUs (AMD EPYC).", "searches for saddles and their ends with a learned potential, and not DFT (137 atoms): 20 s on one shared H100.", "rev-vdW-DF2 force constants of an adsorbate by finite differences in our DFT code, 3 runs (137 atoms): 1,182 to 3,357 s each on 16 vCPUs (AMD EPYC, Intel Xeon)."]}